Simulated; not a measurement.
{"formula": "DyPdZn", "space_group": "P-62m", "property": "Bader charges", "method": {"name": "r²SCAN, with Bader's analysis of the density", "program": "our DFT code", "known_error": "In our tests on ten compounds of lanthanides with 4f in the core, our DFT code's charge on the lanthanide was 0.03 to 0.08 e higher than VASP's, and no other element's differed by more."}, "notes": ["Sites are numbered by element in the order of the structure's list, and are given only where an element's atoms differ by 0.05 e or more.", "A Bader charge is not an oxidation state: in a salt it's usually smaller, and in an alloy it also counts how the atoms share the space.", "Our own script averages the atoms' charges, and gives any maximum of the density on a bond between two like atoms of a non-metal or metalloid to those atoms.", "Electrons between the atoms, as in an electride, count as an atom's unless the density has a maximum there.", "The remaining notes are on the crystal's structure and ground state.", "A real form can lie above another if it is made at high pressure or temperature. DFT can also misrank two forms, as r²SCAN puts rutile above anatase, and hcp Co above bcc.", "Dy is calculated as trivalent, with its 4f electrons held in the core, so their moment and levels are left out. Its PAW file is pslibrary's, regenerated with an added f projector that was set by agreement with VASP."], "caution": "The crystal's structure or ground state is in some doubt; see the notes after the results.", "values": {"mean_charges_e": {"Dy": 1.56, "Pd": -1.37, "Zn": -0.19}, "charges_of_unlike_sites_e": {"Pd1": -1.14, "Pd2": -1.48}, "mean_basin_volumes_Å3": {"Dy": 16.8, "Pd": 23.6, "Zn": 17.4}}, "structure": {"cell": {"a": 7.238, "c": 3.823}, "sites": [["Dy", "3f", 0.4054, 0, 0], ["Pd", "1a", 0, 0, 0], ["Pd", "2d", "1/3", "2/3", 0.5], ["Zn", "3g", 0.7502, 0, 0.5]], "relaxed_in": "r²SCAN", "starting_structure": "a calculated one from the Materials Project"}, "ground_state": {"method": "r²SCAN", "program": "our DFT code", "energy_above_hull_meV_per_atom": 12, "magnetic_order_without_4f_moments": "none"}, "notes_on_the_results": {"notes": ["The remaining notes are on the crystal's structure and ground state.", "The crystal lies 12 meV per atom above another structure of this formula, one built by analogy with a form of YPdZn, in space group Pnma."]}, "run_times": {"this_property": ["Our DFT code, r²SCAN single point with Bader charges (9 atoms, 637 k-points): 41 s on 4 vCPUs (AMD EPYC)."]}}